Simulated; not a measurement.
{"formula": "LaMnAsO", "space_group": "P4/nmm", "property": "electronic permittivity and Born charges", "method": {"name": "HSE06 perturbation theory, with the ions held, on the structure from r²SCAN, in its magnetic order", "program": "dft", "known_error": "In our tests of HSE06 on 15 magnetic insulators, beside four in which it gave no value or didn't finish, the electronic permittivity was typically 6% from the measured one, and no crystal's mean error was much over 10%, except in two compounds of Eu, whose values were 20 and 51% too high."}, "notes": ["The indices and the reflectance, at normal incidence, hold well below the gap and above the vibrations, and the polarisability is by Clausius and Mossotti's relation. A single permittivity is a mean over directions, and the single index and the reflectance follow from the mean electronic permittivity. The principal indices are listed lowest first, and the birefringence is their spread.", "Tensors have x along a and y in the plane of a and b, and a Born tensor is that of the atom at its site's listed position, with a row for each direction of the field.", "The structure's stability wasn't tested in HSE06.", "The remaining notes are on the crystal's structure and ground state.", "r²SCAN can choose the wrong magnetic order, or give one to a crystal that really has none."], "caution": "Some of these results are doubtful; see the notes after them.", "values": {"electronic_permittivity": 7.8, "refractive_index": 2.79, "principal_refractive_indices": [2.538, 2.912, 2.912], "birefringence": 0.374, "reflectance_below_the_gap": 0.223, "electronic_polarisability_Å3_per_formula_unit": 12.7, "electronic_permittivity_tensor": [[8.48, 0, 0], [0, 8.48, 0], [0, 0, 6.44]], "born_charges_e": [{"site": "La", "mean": 4.66, "tensor": [[4.51, 0, 0], [0, 4.51, 0], [0, 0, 4.96]]}, {"site": "Mn", "mean": 1.02, "tensor": [[1.36, 0, 0], [0, 1.36, 0], [0, 0, 0.35]]}, {"site": "As", "mean": -2.38, "tensor": [[-2.75, 0, 0], [0, -2.75, 0], [0, 0, -1.65]]}, {"site": "O", "mean": -3.3, "tensor": [[-3.12, 0, 0], [0, -3.12, 0], [0, 0, -3.66]]}]}, "measured": ["Measured: electronic permittivity 8 (tetragonal, ceramic, 294 K, spectroscopic ellipsometry)."], "structure": {"origin_choice": 2, "cell": {"a": 4.118, "c": 9.075}, "sites": [["La", "2c", 0.25, 0.25, 0.3675], ["Mn", "2a", 0.75, 0.25, 0], ["As", "2c", 0.25, 0.25, 0.835], ["O", "2b", 0.75, 0.25, 0.5]], "relaxed_in": "r²SCAN", "starting_structure": "a calculated one from the Open Quantum Materials Database"}, "ground_state": {"method": "r²SCAN", "program": "dft", "energy_above_hull_meV_per_atom": 0, "magnetic_order": "antiferromagnetic"}, "notes_on_the_results": {"notes": ["Where the gap without exact exchange is narrow or closed, as it is here, HSE06's electronic permittivity can be far off.", "The remaining notes are on the crystal's structure and ground state.", "Without a U, the gap in r²SCAN of a compound with moments on an open d shell can be several times too narrow."]}, "run_times": {"this_property": ["HSE06 single point (8 atoms, 64 k-points, spin-polarised): 33 s on 16 vCPUs (AMD EPYC).", "HSE06 DFPT permittivity and Born charges with their ground state (8 atoms, 64 k-points, 240-point k-mesh for the field's response in a reduced basis, 3×3×3 k-mesh for the exact exchange in that response, spin-polarised): 72 min on 32 vCPUs (Intel Xeon).", "Together these used 39 vCPU-hours."]}}